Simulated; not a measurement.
{"material": "amorphous La₀.₇Ba₀.₃O₁.₁₆N₀.₁₃ on GaN", "family": "amorphous insulators on GaN and silicon carbide", "design": {"channel": "GaN", "host": "La", "guest": "Ba", "share": 0.3, "nitrogen": 0.1}, "what": "one cell of amorphous La₀.₇Ba₀.₃O₁.₁₆N₀.₁₃", "formula": "Ba12La28N6O45", "method": "Quenched from the melt with the learned potential PET-MAD, which also gave the vibrations, and relaxed with its cell in r²SCAN (our DFT code). The gap with vibrations is from one snapshot, so its difference from the gap at rest is noisy. A gap is at Γ. It passes over one filled level for every 20 anions, and up to as many empty ones that are spread over fewer than ten atoms. The optical permittivity is from r²SCAN in VASP.", "check_against_measurements": {"summary": "Barriers for holes were compared with 18 photoemission values from three groups, mostly of simple oxides on GaN. A change of insulator within one group's values was 0.63 eV off, against 1.03 eV for predicting no change, but among the metal oxides alone it was hardly better than predicting no change. Barriers for electrons failed the same check (1.6 eV off, no better than no change), and oxynitrides, the interface's own dipole and the other properties are unchecked.", "properties": {"barrier for holes": {"bar": "missed, with an error in a change of 0.63 eV, where 0.5 was allowed and predicting no change gives 1.03", "least_change_taken_as_resolved": "0.65 eV"}}, "failed": {"barrier for electrons": "an error in a change of 1.63 eV, against a bar of 0.50 and 1.60 for predicting no change"}}, "known_limit": "Against 12 measured cases on GaN and SiC, ten of this method's conduction edges were within about 0.8 eV, as often high as low. MgO's was about 3 eV too low, and that of an oxide of Al and Ti 1.5 eV too high. So a change in the barrier for electrons between insulators was no better than predicting none.", "caveats": ["By our own rule, a cell is partly crystallised if its cations' strongest Bragg peak is over half a perfect crystal's. Glassy ones have 0.15 to 0.4 of it, and some lie between.", "The hybrid's gaps of these glasses can miss those of real films by about 2 eV either way. Silica's is 9.9 eV against a measured 8.9 (Afanas'ev and Stesmans, 2000), and MgO's barriers on GaN are 2.3 eV for holes and 0.1 for electrons, against a measured 1.2 and 2.8 (Supardan and colleagues, 2019)."], "quench_ps": 13.8, "partly_crystallised": false, "density_g_cm3": 4.9, "optical_permittivity_zz": 3.74, "gap_ev": {"r2scan": 1.688, "hse06": 2.291, "dielectric_dependent_pbe0": 3.118, "dielectric_dependent_pbe0_with_vibrations": 2.931}, "cations": {"Ba": {"anions_around": 4.667, "median_bond_angstrom": 2.672}, "La": {"anions_around": 5.286, "median_bond_angstrom": 2.417}}, "largest_force_left_ev_angstrom": 0.052, "structure_from_learned_potential": {"lattice_angstrom": [[12.893, 0.0, 0.0], [0.0, 12.893, 0.0], [0.0, 0.0, 12.893]], "sites_fractional": [["La", 0.3594, 0.5707, 0.9442], ["La", 0.4935, 0.4558, 0.484], ["N", 0.4888, 0.7422, 0.1862], ["O", 0.2631, 0.5179, 0.0927], ["La", 0.5718, 0.552, 0.7395], ["O", 0.033, 0.0537, 0.8485], ["La", 0.7845, 0.7631, 0.7195], ["O", 0.6774, 0.1756, 0.1145], ["Ba", 0.9952, 0.3547, 0.7201], ["La", 0.6351, 0.7636, 0.4745], ["N", 0.7185, 0.8827, 0.3403], ["O", 0.1668, 0.6621, 0.4317], ["Ba", 0.3758, 0.7363, 0.3727], ["La", 0.7573, 0.2577, 0.4622], ["O", 0.9238, 0.1356, 0.0889], ["O", 0.204, 0.7352, 0.2088], ["O", 0.5439, 0.6167, 0.4047], ["Ba", 0.0506, 0.2203, 0.2084], ["N", 0.6704, 0.3984, 0.3667], ["O", 0.7165, 0.1605, 0.6197], ["La", 0.2998, 0.0782, 0.1831], ["O", 0.9675, 0.4726, 0.8653], ["O", 0.4961, 0.3776, 0.1532], ["O", 0.5346, 0.5648, 0.0242], ["N", 0.7163, 0.7331, 0.8884], ["O", 0.8789, 0.8911, 0.8102], ["O", 0.8667, 0.3881, 0.5561], ["O", 0.3987, 0.7413, 0.9477], ["La", 0.5427, 0.9111, 0.2466], ["O", 0.1256, 0.0445, 0.232], ["Ba", 0.0399, 0.9768, 0.0583], ["La", 0.5821, 0.3908, 0.9877], ["La", 0.5541, 0.5705, 0.2205], ["La", 0.8136, 0.2238, 0.9897], ["O", 0.4207, 0.5405, 0.6306], ["Ba", 0.0553, 0.896, 0.7277], ["O", 0.729, 0.5985, 0.1932], ["N", 0.9629, 0.8193, 0.3742], ["O", 0.2451, 0.5308, 0.8077], ["La", 0.3282, 0.3831, 0.7287], ["O", 0.254, 0.9754, 0.0367], ["La", 0.7895, 0.8877, 0.9689], ["La", 0.0084, 0.3914, 0.4303], ["N", 0.1487, 0.3852, 0.2996], ["O", 0.3883, 0.3252, 0.5605], ["O", 0.8451, 0.2468, 0.806], ["O", 0.1489, 0.4114, 0.5552], ["O", 0.3649, 0.233, 0.2955], ["La", 0.3124, 0.3589, 0.1678], ["Ba", 0.588, 0.0309, 0.5277], ["O", 0.345, 0.4824, 0.3596], ["O", 0.7141, 0.8844, 0.5997], ["O", 0.7961, 0.6847, 0.4419], ["O", 0.7657, 0.3871, 0.0651], ["O", 0.9198, 0.5241, 0.36], ["La", 0.8237, 0.761, 0.2597], ["O", 0.4866, 0.0824, 0.1583], ["Ba", 0.1466, 0.8808, 0.3348], ["La", 0.8651, 0.9129, 0.4948], ["O", 0.6776, 0.6434, 0.6275], ["Ba", 0.231, 0.5895, 0.6076], ["Ba", 0.815, 0.5488, 0.9494], ["La", 0.982, 0.6756, 0.4672], ["Ba", 0.2037, 0.1325, 0.9002], ["O", 0.6541, 0.1379, 0.3719], ["La", 0.2675, 0.3242, 0.4305], ["O", 0.4972, 0.873, 0.4307], ["O", 0.3472, 0.9163, 0.2501], ["O", 0.1934, 0.3015, 0.8063], ["La", 0.8629, 0.0711, 0.7561], ["O", 0.8789, 0.8756, 0.1234], ["La", 0.5534, 0.2307, 0.2507], ["O", 0.9532, 0.0159, 0.6105], ["La", 0.7992, 0.4349, 0.2385], ["O", 0.9411, 0.7765, 0.6116], ["O", 0.6241, 0.9158, 0.0622], ["O", 0.8907, 0.2781, 0.3366], ["O", 0.6261, 0.4248, 0.6158], ["La", 0.5799, 0.0811, 0.999], ["La", 0.6823, 0.2934, 0.7408], ["La", 0.1938, 0.5657, 0.2758], ["Ba", 0.1291, 0.4323, 0.9443], ["O", 0.7483, 0.0594, 0.9179], ["Ba", 0.7958, 0.0554, 0.2305], ["O", 0.6807, 0.4515, 0.8395], ["O", 0.4515, 0.4378, 0.8512], ["O", 0.6, 0.2345, 0.8948], ["La", 0.5686, 0.7423, 0.0058], ["La", 0.7507, 0.5208, 0.5029], ["O", 0.2224, 0.2332, 0.0789], ["La", 0.3163, 0.8138, 0.0995]]}, "structure_after_r2scan": {"lattice_angstrom": [[13.151, 0.185, -0.042], [0.185, 13.078, 0.236], [-0.042, 0.236, 12.501]], "sites_fractional": [["La", 0.3604, 0.5743, 0.9579], ["La", 0.4795, 0.4527, 0.4929], ["N", 0.4885, 0.74, 0.1838], ["O", 0.2564, 0.5195, 0.1017], ["La", 0.5681, 0.5534, 0.7468], ["O", 0.032, 0.0487, 0.8503], ["La", 0.7861, 0.7615, 0.7169], ["O", 0.6615, 0.1938, 0.1024], ["Ba", 0.9908, 0.3608, 0.7188], ["La", 0.6461, 0.7567, 0.4657], ["N", 0.7188, 0.8666, 0.3249], ["O", 0.1695, 0.6828, 0.4431], ["Ba", 0.3822, 0.729, 0.3792], ["La", 0.7746, 0.2481, 0.4532], ["O", 0.9201, 0.1286, 0.0938], ["O", 0.2035, 0.7385, 0.2047], ["O", 0.551, 0.6053, 0.4083], ["Ba", 0.0521, 0.2164, 0.2067], ["N", 0.6809, 0.3841, 0.3606], ["O", 0.7231, 0.1559, 0.6207], ["La", 0.3022, 0.0772, 0.1887], ["O", 0.9648, 0.484, 0.8614], ["O", 0.4912, 0.3851, 0.1615], ["O", 0.5453, 0.5695, 0.0172], ["N", 0.716, 0.7417, 0.8897], ["O", 0.8714, 0.8986, 0.8017], ["O", 0.8653, 0.3911, 0.5426], ["O", 0.3951, 0.7441, 0.9406], ["La", 0.5401, 0.9063, 0.2433], ["O", 0.1325, 0.0445, 0.2368], ["Ba", 0.0385, 0.9743, 0.0623], ["La", 0.5811, 0.3847, 0.9936], ["La", 0.5611, 0.57, 0.217], ["La", 0.8126, 0.2242, 0.9917], ["O", 0.4208, 0.5399, 0.6389], ["Ba", 0.049, 0.8975, 0.7268], ["O", 0.7323, 0.5982, 0.1858], ["N", 0.9601, 0.8206, 0.3723], ["O", 0.249, 0.5282, 0.8211], ["La", 0.3334, 0.3815, 0.7534], ["O", 0.2608, 0.983, 0.0374], ["La", 0.783, 0.8924, 0.9625], ["La", 0.0104, 0.4044, 0.415], ["N", 0.1583, 0.3715, 0.2987], ["O", 0.3812, 0.3264, 0.5822], ["O", 0.8444, 0.2494, 0.8049], ["O", 0.1316, 0.4072, 0.5507], ["O", 0.373, 0.2371, 0.309], ["La", 0.306, 0.3551, 0.1729], ["Ba", 0.596, 0.026, 0.5267], ["O", 0.3226, 0.493, 0.4], ["O", 0.7165, 0.8791, 0.5883], ["O", 0.8063, 0.6523, 0.4285], ["O", 0.7688, 0.3864, 0.0685], ["O", 0.9997, 0.556, 0.3194], ["La", 0.832, 0.7513, 0.2503], ["O", 0.4885, 0.0832, 0.165], ["Ba", 0.1478, 0.8726, 0.3397], ["La", 0.8681, 0.9196, 0.4891], ["O", 0.6787, 0.64, 0.6333], ["Ba", 0.2307, 0.5709, 0.5988], ["Ba", 0.8059, 0.5502, 0.9472], ["La", 0.9853, 0.678, 0.4691], ["Ba", 0.1953, 0.1339, 0.9004], ["O", 0.6701, 0.1295, 0.369], ["La", 0.2622, 0.319, 0.4447], ["O", 0.5069, 0.8644, 0.4349], ["O", 0.3479, 0.9123, 0.2536], ["O", 0.1868, 0.3089, 0.8147], ["La", 0.8628, 0.0783, 0.75], ["O", 0.8816, 0.8722, 0.1142], ["La", 0.554, 0.2326, 0.2566], ["O", 0.956, 0.0229, 0.6012], ["La", 0.8032, 0.4359, 0.2341], ["O", 0.9379, 0.7852, 0.609], ["O", 0.6208, 0.9192, 0.0583], ["O", 0.9009, 0.2907, 0.3262], ["O", 0.6149, 0.4248, 0.6237], ["La", 0.5741, 0.0898, 0.995], ["La", 0.6753, 0.289, 0.7394], ["La", 0.1786, 0.572, 0.278], ["Ba", 0.1243, 0.4409, 0.95], ["O", 0.7428, 0.0705, 0.9188], ["Ba", 0.7791, 0.0366, 0.2147], ["O", 0.6777, 0.4425, 0.8434], ["O", 0.4495, 0.4415, 0.8716], ["O", 0.5714, 0.238, 0.88], ["La", 0.5644, 0.7474, 0.9982], ["La", 0.7337, 0.5101, 0.5064], ["O", 0.2236, 0.2303, 0.0818], ["La", 0.3169, 0.8183, 0.0986]]}, "run_times": ["r²SCAN and HSE06 on the channel's crystal in our DFT code (4 atoms): 11 s on 16 vCPUs (Intel Xeon).", "melt, quench and vibrations of the glass with PET-MAD, 6 runs (91 atoms): 1,677 to 2,306 s each on 4 vCPUs (AMD EPYC).", "r²SCAN relaxation of the glass in our DFT code, 6 runs (91 atoms): 162 to 432 s each on 16 vCPUs (AMD EPYC).", "levels of the glass in our DFT code, once with HSE06 and twice with dielectric-dependent PBE0, 6 runs (91 atoms): 323 to 631 s each on 16 vCPUs (AMD EPYC, Intel Xeon).", "melt and quench of the insulator on the channel with PET-MAD, 10 runs (268 atoms): 1,029 to 1,307 s each on 16 vCPUs (AMD EPYC, Intel Xeon).", "r²SCAN relaxation of the stack in our DFT code, 10 runs (358 atoms): 549 to 4,227 s each on 16 vCPUs (AMD EPYC, Intel Xeon)."]}